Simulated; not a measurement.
{"formula": "Sc3PtAl3Ge2", "space_group": "P-62m", "property": "electron–phonon coupling and superconductivity", "method": {"name": "Harmonic phonons and their coupling to the electrons by linear response in r²SCAN, without spin–orbit coupling, and then the isotropic Eliashberg equations, with an assumed μ* of 0.13, the conventional value (arXiv:cond-mat/9604124), which we take at the phonons' root mean square energy", "program": "dft", "known_error": "In our tests on 39 superconductors it gave 0.3 to 5.5 times the measured transition temperature, and typically 1.3 times, on 20 its λ was typically 1.5 times the value inferred from experiment, and a few metals that hardly superconduct, or don't, got transitions of up to 12 K."}, "notes": ["The mesh of phonons stands for a supercell 12 Å wide. The electrons' smearing of 0.4 eV, with which the phonons were calculated, can hide a weak charge-density wave. For the sums over the Fermi surface, the phonons and their coupling were interpolated onto a much denser mesh.", "Spin fluctuations are left out, and if they are strong here they would lower the transition, or remove it. Spin–orbit coupling is left out, which may matter with Pt.", "Our own script gets the gap at 0 K, which is Δ and not 2Δ, from the isotropic transition by Mitrović's fit, the coherence length from that gap, and the penetration depth from λ and the plasma energy, as means over directions for a crystal without defects."], "caution": "Some of these results are doubtful; see the notes after them.", "structure": {"cell": {"a": 6.688, "c": 4.063}, "sites": [["Sc", "3f", 0.4163, 0, 0], ["Pt", "1a", 0, 0, 0], ["Al", "3g", 0.7612, 0, 0.5], ["Ge", "2d", "1/3", "2/3", 0.5]], "relaxed_in": "r²SCAN", "starting_structure": "a calculated one from the Open Quantum Materials Database"}, "values": {"electron_phonon_coupling_lambda": 0.61, "lambda_by_the_element_that_moves": {"Sc": 0.18, "Pt": 0.14, "Al": 0.15, "Ge": 0.14}, "three_lowest_branches_share_of_lambda_percent": 27, "most_strongly_coupled_share_of_the_zone_that_gives_half_of_lambda_percent": 44, "superconducting_temperature_K": 3.3, "superconducting_temperature_at_other_mu_star_K": {"0.10": 4.8, "0.16": 2.1}, "superconducting_temperature_anisotropic_K": 4.3, "superconducting_temperature_by_mcmillans_formula_K": 3.7, "superconducting_temperature_by_allen_and_dynes_formula_K": 3.8, "superconducting_gap_meV": 0.5, "gap_spread_percent": 79, "london_penetration_depth_nm": 80, "coherence_length_nm": 97, "sommerfeld_coefficient_with_phonon_enhancement_mJ_per_K2_per_mol_of_formula_units": 16, "states_of_both_spins_at_fermi_level_per_eV_per_atom": 0.47, "plasma_energy_eV": 3.1, "root_mean_square_fermi_speed_1e6_m_per_s": 0.37, "coupling_weighted_logarithmic_mean_phonon_energy_meV": 19, "coupling_weighted_root_mean_square_phonon_energy_meV": 23, "lambda_times_mean_square_phonon_energy_meV2": 320, "phonon_energy_below_which_half_of_lambda_lies_meV": 20, "highest_phonon_energy_meV": 47}, "ground_state": {"method": "r²SCAN", "program": "dft", "energy_above_hull_meV_per_atom": 0, "magnetic_order": "none"}, "notes_on_the_results": {"notes": ["The density of states is averaged over much less than 0.1 eV, and a mean over that range differs from it.", "The anisotropic transition temperature is from equations that let the gap vary over the Fermi surface, and follow the density of states away from the Fermi level. At a quarter of that temperature, the middle 90% of the states at the Fermi level have gaps of 0.34 to 0.81 meV, a spread of 79% of their mean.", "With an eighth of the points on the mesh for the Fermi surface, λ comes out within 1%, and the transition within 0.1 K. The full mesh's density of states is within 3% of the converged one. The phonons' own mesh wasn't refined. At q = (0, 0, 0.5) and q = (0.5, 0, 0.5) in the reciprocal axes of the cell that is given, where a distortion would double the primitive cell, the phonons are merely interpolated, so an instability there could be missed."]}, "run_times": {"this_property": ["r²SCAN single point, 2 runs (9 atoms): 7 s (96 k-points) and 18 s (768 k-points) on 4 vCPUs.", "r²SCAN relaxation (9 atoms, 324 k-points, 2 steps): 9 s on 4 vCPUs (AMD EPYC 9R45).", "r²SCAN DFPT electron–phonon coupling with its ground state, Boltzmann resistivity and Eliashberg equations (9 atoms, 324 k-points, 12-point q-mesh, 6,144-point fine k- and q-mesh): 11 min on 60 vCPUs (Intel Xeon).", "Together these used 11 vCPU-hours."]}}